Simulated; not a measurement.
{"material": "A free film of monoclinic (P2₁/c) ZrO2 with (-111) faces, 5 layers of cations thick, at +3% biaxial strain, bare", "series": ["A free film of monoclinic (P2₁/c) ZrO2 with (-111) faces, 5 layers of cations thick, bare. What changes is the strain.", "A free film of a compound in the phase monoclinic (P2₁/c) with (-111) faces, 5 layers of cations thick, at +3% biaxial strain, bare. What changes is the compound.", "A free film of ZrO2 with faces that come from the fluorite cube's {111}, 5 layers of cations thick, at +3% biaxial strain, bare. What changes is the phase and its face."], "method": "Plane-wave PAW DFT in VASP 6.6.1, with static nuclei and a 600 eV cutoff, on a neutral periodic film of Zr20O40 with 14 Å of vacuum and a dipole correction. It was cut from the crystal's r²SCAN+rVV10 structure (indexed on a cell of 5.130, 5.234 and 5.291 Å at 90.0°, 99.1° and 90.0°), with a face of 6.963 × 7.548 Å at 63.6°. Energies are on a 1×2 k-mesh that is shifted off Γ. Levels are on a 2×2 one with Γ, which can miss a band's edge, and so are HSE06's energies, as differences from r²SCAN+rVV10's. One-shot HSE06 is HSE06's energy and levels on r²SCAN+rVV10's orbitals, without self-consistency. There is no vibrational energy, substrate or electrode. The learned potential PET-MAD, with an electrostatic term of ours, relaxed 266 arrangements of a face on 1 cut between the layers of cations, with the inside held, and then 10 whole films. With its steps, r²SCAN+rVV10 relaxed 1 structure. No larger cell was searched, and no other phase unless the film fell into it. Every atom was free, with no symmetry. The other functionals' values are single points on that structure and on its crystal's. By our own marks, a film keeps its phase if at most a twentieth of its middle layers' bonds break, as few are new, and as vectors they lie within 0.42 Å of the crystal's on average. A bond that moves by over 1.2 Å counts as broken.", "known_errors": ["r²SCAN+rVV10's bare surface energies, as means over Wulff shapes, against 17 measured on oxides, nearly all by calorimetry on powders: 28% off on average (our mark is 25%), and 7 are too large in size; the changes between them are 79% off (mark 50%), and 37 of 49 go the right way. This missed our marks. The measurements disagree too: monoclinic ZrO2 has 3.45 J/m² by its heat of solution (Radha et al., 2009), and 1.93 by that of adsorbing water (Drazin and Castro, 2015).", "r²SCAN+rVV10's shifts of the outer atoms, against 18 from diffraction on TiO2, Al2O3, MgO and ZnO: 64% off on average (our mark is 40%), and 12 are too large in size; 16 of 18 have the right sign. This missed our marks.", "The crystals' ionisation energies in HSE06, one-shot or self-consistent, against 9 from photoemission on oxides and GaN: 7% off on average (our mark is 10%), and 3 are too large in size; the changes between them are 71% off (mark 50%), and 24 of 27 go the right way. This missed our marks.", "A search with twice the effort, from another seed, found a lower form, by over 0.02 J/m², in 0 of 40 bare films that keep their phase. The largest gain was 0.00 J/m², or 0% of their mean surface energy.", "The records give the forms so found, but a film with no such start may have missed as much.", "In PBEsol, Quantum ESPRESSO's energies for each area differ from VASP's by 1.1% on average, in 82 of our bare films.", "On average over the 319 of our bare ZrO2 films that had both, one-shot HSE06 differs from self-consistent HSE06 by 0.2% in the energy for each area, +0.05 eV (+0.6%) in the ionisation energy and +0.12 eV (+2.4%) in the gap."], "thickness_at_the_crystal's_density_nm": 1.55, "r²SCAN+rVV10_phase": "Of the 50 bonds that its middle has as cut, it has broken 0, and it has made 0 new. As vectors they lie 0.03 Å from the crystal's. The coordination there is 6.5. So it keeps its phase.", "energies": {"about": "The film's energy over that of its crystal under the same strain, for the area of its two faces, so it's their mean.", "surface_energy_J_per_m2": {"r²SCAN+rVV10": 1.461, "r²SCAN": 1.256, "PBEsol": 1.196, "LDA": 1.398, "one-shot HSE06": 1.177, "spread_as_percent_of_the_main_value": 19}, "the_compound's_usual_phase": "monoclinic (P2₁/c)", "the_film's_energy_over_that_phase's_crystal_meV_per_cation": {"r²SCAN+rVV10": 498.7, "r²SCAN": 426.1, "PBEsol": 430.4, "LDA": 526.4, "one-shot HSE06": 415.9}, "its_own_crystal's_part_of_that_meV_per_cation": {"r²SCAN+rVV10": 69.4, "r²SCAN": 56.9, "PBEsol": 79.0, "LDA": 115.5, "one-shot HSE06": 70.1}}, "r²SCAN+rVV10_stress": {"about": "The film's stress beyond its crystal's, as the mean of its two faces. It's positive where a face would shrink, and x is along the cell's first axis.", "surface_stress_N_per_m": {"xx": 4.2, "yy": 2.11, "xy": 0.08}, "the_crystal's_own_GPa": {"xx": 8.79, "yy": 10.78, "xy": 1.41}}, "levels_eV": {"the_top's_vacuum_over_the_bottom's": {"r²SCAN+rVV10": 0.0, "r²SCAN": 0.0, "PBEsol": 0.0, "LDA": 0.0}, "about_the_edges": "Against the vacuum beside each face. The film's own edges are its last filled and first empty levels, wherever in the film they lie. The crystal's edges are those of the bulk, placed by the mean potential at the middle layers' cations, so they leave out surface states and confinement.", "the_film's_own_edges": {"r²SCAN+rVV10": {"top": {"ionisation_energy": 6.71, "electron_affinity": 2.72}, "bottom": {"ionisation_energy": 6.71, "electron_affinity": 2.72}, "gap": 3.99}, "one-shot HSE06": {"top": {"ionisation_energy": 7.45, "electron_affinity": 2.27}, "bottom": {"ionisation_energy": 7.45, "electron_affinity": 2.27}, "gap": 5.18}}, "the_crystal's_edges": {"r²SCAN+rVV10": {"top": {"ionisation_energy": 7.0, "electron_affinity": 2.74}, "bottom": {"ionisation_energy": 7.0, "electron_affinity": 2.74}, "gap": 4.26}, "one-shot HSE06": {"top": {"ionisation_energy": 7.72, "electron_affinity": 2.29}, "bottom": {"ionisation_energy": 7.72, "electron_affinity": 2.29}, "gap": 5.44}}}, "r²SCAN+rVV10_structure": {"about": "Coordinations are Hoppe's effective ones, with their weighted bond lengths. An anion's charge is Bader's, with its hydrogens'. A face's anions are those down to 1.2 Å under its outer layer of cations.", "space_group_within_0.05_A": "P-1", "its_cut_leaves_two_like_faces": true, "the_crystal": {"coordination": 6.5, "bond_A": 2.156, "bader_charge_e": 2.68, "anions": ["4 O on 3 cations at 2.11 Å, -1.31 e", "4 O on 4 cations at 2.24 Å, -1.37 e"]}, "layers_of_cations_from_the_top": {"coordination": [5.5, 6.5, 6.5, 6.5, 5.5], "bond_A": [2.138, 2.157, 2.155, 2.157, 2.138], "bader_charge_e": [2.64, 2.68, 2.68, 2.68, 2.64]}, "spacings_between_them_A": [3.105, 3.092, 3.092, 3.105], "their_changes_from_the_crystal's_percent": [0.3, -0.2, -0.2, 0.2], "each_face's_anions_and_any_foreign_ones_inside": {"top": ["1 O on 2 cations at 1.99 Å, -1.21 e", "4 O on 3 cations at 2.20 Å, -1.34 e", "2 O on 4 cations at 2.24 Å, -1.36 e"], "bottom": ["1 O on 2 cations at 1.99 Å, -1.21 e", "4 O on 3 cations at 2.20 Å, -1.34 e", "2 O on 4 cations at 2.24 Å, -1.36 e"]}, "cell_A": [[6.963, 0.0, 0.0], [3.353, 6.763, 0.0], [0.0, 0.0, 28.8]], "fractional_positions": {"O": "0.8095 0.1822 0.7570; 0.1883 0.3182 0.7398; 0.7372 0.8120 0.7372; 0.4298 0.4865 0.7228; 0.1678 0.8513 0.7196; 0.8315 0.4944 0.6894; 0.3972 0.0160 0.6860; 0.7561 0.1371 0.6723; 0.1185 0.5780 0.6501; 0.4869 0.6855 0.6362; 0.0513 0.1935 0.6310; 0.7311 0.8453 0.6107; 0.4565 0.2273 0.6032; 0.1338 0.8715 0.5834; 0.6977 0.3904 0.5798; 0.0717 0.4977 0.5666; 0.4205 0.9423 0.5417; 0.7887 0.0567 0.5273; 0.3570 0.5670 0.5236; 0.0304 0.2181 0.5032; 0.7608 0.5953 0.4968; 0.4343 0.2464 0.4765; 0.0028 0.7566 0.4727; 0.3709 0.8712 0.4583; 0.7198 0.3153 0.4334; 0.0938 0.4227 0.4202; 0.6577 0.9417 0.4166; 0.3351 0.5857 0.3968; 0.0604 0.9677 0.3893; 0.7402 0.6196 0.3690; 0.3046 0.1274 0.3638; 0.6729 0.2352 0.3499; 0.0356 0.6756 0.3277; 0.3943 0.7967 0.3140; 0.9601 0.3186 0.3106; 0.6239 0.9614 0.2805; 0.3618 0.3262 0.2772; 0.0542 0.0011 0.2628; 0.6034 0.4946 0.2602; 0.9820 0.6305 0.2430", "Zr": "0.5601 0.1755 0.7257; 0.0706 0.6119 0.7178; 0.0279 0.1623 0.7090; 0.5160 0.7172 0.7083; 0.8497 0.5392 0.6183; 0.3698 0.9965 0.6117; 0.8137 0.0808 0.6036; 0.3395 0.5302 0.5960; 0.1527 0.9133 0.5107; 0.6776 0.3595 0.5029; 0.1135 0.4538 0.4971; 0.6389 0.9001 0.4893; 0.4520 0.2828 0.4040; 0.9778 0.7324 0.3964; 0.4217 0.8164 0.3883; 0.9418 0.2738 0.3817; 0.2756 0.0954 0.2917; 0.7637 0.6504 0.2911; 0.7212 0.2010 0.2822; 0.2316 0.6368 0.2743"}}, "run_times": ["a crystal's r²SCAN+rVV10 relaxation in VASP, with steps from PET-MAD (12 atoms): 274 s on 16 vCPUs (AMD EPYC).", "a crystal's r²SCAN+rVV10 relaxation in VASP, with steps from PET-MAD (12 atoms): 1,338 s on 8 vCPUs (AMD EPYC).", "a search of the faces with the learned potential PET-MAD, 2 runs (60 atoms): 210 to 278 s each on 16 vCPUs (AMD EPYC).", "a film's r²SCAN+rVV10 relaxation in VASP, with steps from PET-MAD (60 atoms): 761 s on 16 vCPUs (AMD EPYC).", "a film's single points in VASP, in r²SCAN+rVV10, r²SCAN, PBEsol and the LDA, with Bader's charges by critic2 (60 atoms): 1,228 s on 16 vCPUs (Intel Xeon).", "a film's one-shot HSE06 single point in VASP, after one in r²SCAN+rVV10 (60 atoms): 2,533 s on 16 vCPUs (AMD EPYC).", "a crystal's single points in VASP, in r²SCAN+rVV10, r²SCAN, PBEsol and the LDA, with Bader's charges by critic2, 2 runs (12 atoms): 248 to 253 s each on 8 vCPUs (AMD EPYC).", "a crystal's one-shot HSE06 single point in VASP, after one in r²SCAN+rVV10, 3 runs (12 atoms): 197 to 276 s each on 8 vCPUs (AMD EPYC).", "a crystal's single points in VASP, in r²SCAN+rVV10, r²SCAN, PBEsol and the LDA, with Bader's charges by critic2 (12 atoms): 179 s on 16 vCPUs (AMD EPYC)."]}